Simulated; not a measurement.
{"subject": "Segregation of Cu in place of W to the coincidence interface of tetragonal WSi2(110) with Si-terminated 3C-SiC(111)", "series": ["Guests in place of W at the coincidence interface of tetragonal WSi2(110) with Si-terminated 3C-SiC(111), in which the guest changes", "Cu in place of W at the interfaces of WSi2 (C11b), in which the other material or the faces that meet changes"], "method": "Plane-wave PAW r²SCAN, at a cutoff of 450 eV, with no spin–orbit coupling, zero-point energy or entropy. The periodic cell has 144 sites and one guest for every 0.71 nm² of the interface, 9.0 Å from its images. Its size is fixed, and its second interface, whose atoms are held, is 13.6 Å away across the WSi2. The learned potential PET-MAD proposed forms at the interface from 39 starts. r²SCAN relaxed 6 of those forms, mostly the likeliest to be lowest. The perfect crystal, in a cell of 81 sites, was searched likewise. Throughout, the perfect crystal included, the guest replaces one W atom. It may prefer another sort of site, which isn't compared here. A guest beside a vacancy wasn't tried, and a large one may lie lower there. Nor was it tried on the sites of the SiC or inside that, where it may lie lower. Relaxations ran to 0.015 eV/Å, looser than the program's default, on 6 k-points with a Gaussian smearing of 0.25 eV. Each energy is a single point on 35 k-points, at a smearing of 0.15 eV, with a search for lower electronic states, extrapolated to no smearing. In those the program solves a few k-points and interpolates to the rest, which isn't its default, and the search's trials take a coarser mesh. The other cells' meshes are about as dense. The other methods are such single points on r²SCAN's lowest structures, scaled to their own volume of WSi2: PBEsol (390 eV, lengths × 0.9988) and RPBE (390 eV, lengths × 1.011). Neighbours are an element's atoms up to 1.25 times as far as its nearest. A segregation energy is a form's energy less that of the guest's lowest form in the perfect crystal, so a negative one means that the interface binds it. The perfect crystal's lowest form was also relaxed in r²SCAN in a cell of 432 sites. That changes its lowest energy by -0.04 eV in r²SCAN, -0.03 eV in PBEsol and -0.04 eV in RPBE, and the segregation energies count from there. Whether the guest would dissolve or precipitate isn't tested.", "known_errors": "In our tests on 6 cases at interfaces, twice the area moved the lowest segregation energy by 0.04 eV on average (8% of the mean size, and at most 0.11 eV), and the change in the work of separation by 0.07 eV on average (8% of the mean size, and at most 0.18 eV). Harder searches on other potentials found a form over 0.05 eV lower, in the bulk or at the interface, in none of 20 random cases, and on the faces in 4 of 20. None of those tests had a compound wire or SiO2. In MoSi2 and WSi2 a defect's energy can converge slowly with the cell's size. So a weak binding's sign may differ at a lower coverage. ", "lab_check": "Too few measurements could be compared to pass or fail our segregation energies at interfaces. Against the only one, a loosely measured enthalpy at Al's interface with Al₂O₃, r²SCAN bound the guest too weakly, by 57% of the measured size.", "clean_interface": {"method": "r²SCAN", "surface_cells_of_wire_and_partner": [4, 9], "angle_between_their_shortest_lattice_vectors_deg": 0.2, "wire_strain_percent": 0, "partner_principal_strains_percent": [-1.7, -2.5], "wire_thickness_A": 13.6, "partner_thickness_A": 10.5, "wire_atoms_in_a_full_layer": 12, "wire_atoms_added_at_the_interface": 0, "wires_outer_layers": [{"atoms": 12, "spacing_from_the_partners_first_layer_A": 2.44}], "pairs_across_the_interface": {"Si-C": {"shortest_A": 3.12}, "Si-Si": {"shortest_A": 2.34, "within_2.66_A": {"pairs_per_nm2": 2.8, "mean_A": 2.35}}, "W-C": {"shortest_A": 3.35}, "W-Si": {"shortest_A": 2.52, "within_3.28_A": {"pairs_per_nm2": 9.9, "mean_A": 2.79}}}, "work_of_separation_J_m2": 3.45, "work_of_parting_one_layer_within_the_wire_J_m2": 3.96, "found_by": "learned potentials' searches over translations and the number of the wire's formula units, with the lowest forms relaxed in r²SCAN. The orientation and termination were chosen, and the interface was kept sharp."}, "in_the_perfect_crystal": [{"form": "in place of W", "r²SCAN": {"site_without_the_guest": {"neighbours": "10 Si at a mean 2.61 Å and 4 W at a mean 3.21 Å", "Voronoi_volume_A3": 13.4}, "guest_to_neighbours_A": {"Si": [2.62, 2.62, 2.62, 2.62, 2.62, 2.62, 2.62, 2.62, 2.63, 2.63], "W": [3.23, 3.23, 3.24, 3.24]}, "guest_Voronoi_volume_A3": 13.5, "largest_move_of_the_host_A": 0.02, "guest_Bader_charge_e": 0.06}}], "at_the_interface": [{"form": "in place of W, 1.3 Å from the plane", "such_places_per_nm2": 1.41, "r²SCAN": {"site_without_the_guest": {"neighbours": "10 Si at a mean 2.65 Å, 2 W at a mean 3.21 Å and 3 C at a mean 3.72 Å", "Voronoi_volume_A3": 14.0}, "guest_to_neighbours_A": {"Si": [2.45, 2.46, 2.61, 2.61, 2.62, 2.63, 2.71, 2.72], "W": [3.09, 3.09], "C": [3.35, 4.06, 4.06]}, "guest_Voronoi_volume_A3": 14.4, "largest_move_of_the_host_A": 0.14, "guest_Bader_charge_e": -0.12, "segregation_energy_eV": -1.99}}, {"form": "in place of W, 1.2 Å from the plane (the roomiest site)", "such_places_per_nm2": 2.82, "r²SCAN": {"site_without_the_guest": {"neighbours": "10 Si at a mean 2.65 Å, 2 W at a mean 3.21 Å and 3 C at a mean 3.72 Å", "Voronoi_volume_A3": 14.1}, "guest_off_that_site_A": 0.34, "guest_to_neighbours_A": {"Si": [2.4, 2.41, 2.61, 2.63, 2.65, 2.67, 2.75, 2.77], "W": [2.98, 3.0]}, "guest_Voronoi_volume_A3": 14.6, "largest_move_of_the_host_A": 0.35, "guest_Bader_charge_e": -0.14, "segregation_energy_eV": -1.86}}, {"form": "in place of W, 1.4 Å from the plane (the tightest site)", "such_places_per_nm2": 1.41, "r²SCAN": {"site_without_the_guest": {"neighbours": "9 Si at a mean 2.57 Å and 2 W at a mean 3.11 Å", "Voronoi_volume_A3": 13.3}, "guest_to_neighbours_A": {"Si": [2.46, 2.53, 2.53, 2.63, 2.66, 2.67, 2.67, 2.8, 2.8], "W": [3.09, 3.09]}, "guest_Voronoi_volume_A3": 14.4, "largest_move_of_the_host_A": 0.22, "guest_Bader_charge_e": -0.24, "segregation_energy_eV": -1.23}}, {"form": "in place of W, 3.5 Å from the plane", "such_places_per_nm2": 1.41, "r²SCAN": {"site_without_the_guest": {"neighbours": "10 Si at a mean 2.63 Å and 4 W at a mean 3.21 Å", "Voronoi_volume_A3": 13.6}, "guest_to_neighbours_A": {"Si": [2.51, 2.52, 2.6, 2.62, 2.62, 2.63, 2.63, 2.64, 2.65, 3.06], "W": [3.11, 3.12, 3.32, 3.32]}, "guest_Voronoi_volume_A3": 13.8, "largest_move_of_the_host_A": 0.1, "guest_Bader_charge_e": 0.0, "segregation_energy_eV": -0.53}}, {"form": "in place of W, 3.5 Å from the plane", "such_places_per_nm2": 1.41, "r²SCAN": {"site_without_the_guest": {"neighbours": "10 Si at a mean 2.62 Å and 4 W at a mean 3.21 Å", "Voronoi_volume_A3": 13.6}, "guest_to_neighbours_A": {"Si": [2.52, 2.54, 2.61, 2.61, 2.61, 2.62, 2.62, 2.64, 2.71, 2.93], "W": [3.15, 3.15, 3.27, 3.27]}, "guest_Voronoi_volume_A3": 13.7, "largest_move_of_the_host_A": 0.07, "guest_Bader_charge_e": 0.03, "segregation_energy_eV": -0.49}}, {"form": "in place of W, 3.5 Å from the plane", "such_places_per_nm2": 2.82, "r²SCAN": {"site_without_the_guest": {"neighbours": "10 Si at a mean 2.61 Å and 4 W at a mean 3.17 Å", "Voronoi_volume_A3": 13.3}, "guest_to_neighbours_A": {"Si": [2.59, 2.6, 2.61, 2.62, 2.62, 2.62, 2.65, 2.66, 2.67, 2.68], "W": [3.03, 3.14, 3.18, 3.31]}, "guest_Voronoi_volume_A3": 13.5, "largest_move_of_the_host_A": 0.06, "guest_Bader_charge_e": 0.03, "segregation_energy_eV": -0.33}}], "lowest_form": {"segregation_energy_eV": {"r²SCAN": -1.99, "PBEsol": -1.74, "RPBE": -1.62}, "agreement": "The methods agree on the sign. In r²SCAN, PBEsol and RPBE the interface binds the guest. They span 0.37 eV, or 19% of the largest."}, "cohesion": {"method": "The cell is parted between its two materials by 13 Å of vacuum, with a dipole correction, and relaxed. The change in the work of separation is the guest's energy on the faces less that in its lowest form at the interface (Rice and Wang's measure), so a positive one strengthens it and a negative one embrittles it. This is ideal brittle parting, with no plasticity, and it matters only as far as the guest gathers there. r²SCAN relaxed 1 of the potential's forms on the faces. The two materials stay joined at the cell's second interface.", "lab_check": "This sort missed its lab check, of the sign of a guest's effect on adhesion. With the guest in the lowest form that counted on either face, r²SCAN (in some cases r²SCAN+rVV10) had the right sign in 12 of 13 cases where it lowers a measured adhesion, and in 6 of 11 where it raises one (3 of 11 before we found values on oxides' faces unsound, and stopped counting them). With the guest kept on the wire's face those were 9 of 13 and 9 of 11. Most of the measurements are loose, and a bare face can be far more reactive than a real one.", "doubts": ["Some of these results are doubtful; see the notes after them."], "with_the_guest_on_the_face_of_the_wire": {"form": "in place of W, 0.3 Å beneath the outermost plane of the face of WSi2, though open to the vacuum", "r²SCAN": {"site_without_the_guest": {"neighbours": "8 Si at a mean 2.59 Å and 2 W at a mean 3.15 Å"}, "guest_to_neighbours_A": {"Si": [2.41, 2.41, 2.66, 2.66, 2.66, 2.66, 2.67, 2.67], "W": [3.0, 3.01]}, "largest_move_of_the_host_A": 0.08, "guest_Bader_charge_e": -0.19, "change_in_work_function_eV": 0.16, "segregation_energy_eV": -3.18}, "change_in_work_of_separation_eV_per_guest": {"r²SCAN": -1.2, "PBEsol": -1.27, "RPBE": -1.15}, "at_this_coverage": {"r²SCAN": {"J_m2": -0.27, "percent_of_the_clean_work": -7.9}}, "agreement": "The methods agree on the sign. In r²SCAN, PBEsol and RPBE it lowers the work of this parting, which may not be the easiest. They span 0.12 eV, or 9% of the largest."}, "with_the_guest_on_the_face_of_the_other_material": "No form there counted, so there's no value, though that parting may be the easier one.", "notes_on_the_results": {"doubts": ["In r²SCAN, PBEsol and RPBE, on the faces, the cell without the guest is magnetic, and the guest can change its moments."]}}, "structure": {"about": "The lowest form at the interface, relaxed in r²SCAN, in Å, from the guest outwards. The interface is normal to z.", "cell": [[9.029, 0.0, 0.0], [4.459, 7.851, 0.0], [-0.456, -0.265, 24.148]], "atoms": "Cu 0.00 0.00 0.00; Si -1.09 -0.63 -2.10; Si 1.12 0.65 -2.10; Si -2.20 1.38 0.25; Si 0.12 -2.59 0.25; Si -2.25 -1.31 0.36; Si 2.25 1.31 0.39; Si -0.01 2.71 0.13; Si 2.35 -1.35 0.13; Si -0.83 1.31 2.65; Si 0.73 -1.37 2.65; W -1.12 1.96 -2.11; W 1.15 -1.95 -2.11; C 0.68 0.39 3.26; Si 2.21 1.28 2.75; Si -2.26 -1.32 2.72; Si -1.09 -3.26 -2.03; Si -3.37 0.66 -2.03; Si 1.13 3.28 -2.06; Si 3.42 -0.64 -2.07; C -2.31 0.43 3.31; C -0.77 -2.22 3.31; W -3.31 -1.92 -2.05; W 3.34 1.94 -2.03; W 0.01 0.01 -4.36; W -4.49 -0.01 0.20; W -2.22 -3.90 0.20; C -0.77 3.06 3.25; C 2.28 -2.19 3.25; C 2.20 3.00 3.41; C 3.70 0.43 3.41; Si -2.24 -1.31 -4.34; Si -2.25 1.32 -4.36; Si 0.03 -2.61 -4.36; Si 2.27 1.32 -4.35; Si -0.01 2.62 -4.36; Si 2.27 -1.30 -4.36; Si -4.48 -2.61 0.18; Si 4.51 2.62 0.18; Si 0.71 0.41 5.20; C -3.76 -2.19 3.34; Si -2.30 0.42 5.20; Si -0.77 -2.21 5.20; C -0.79 -0.46 5.82; Si 3.61 3.89 2.61; Si 5.17 1.22 2.61; Si -5.22 -1.26 2.65; Si -3.67 -3.92 2.65; Si -0.79 3.05 5.16; Si 2.26 -2.19 5.16; C 0.70 2.15 5.84; C 2.22 -0.46 5.84; W 2.24 3.93 -4.34; W 4.52 0.01 -4.34; Si 2.21 3.03 5.26; Si 3.73 0.42 5.26; C -2.30 2.18 5.78; C 0.76 -3.08 5.78; Si -1.10 -0.64 -6.63; Si 1.12 0.65 -6.63; Si -4.47 -2.60 -4.35; Si 4.49 2.61 -4.35; Si -5.58 -3.25 -2.11; C 5.20 3.02 3.18; Si -3.77 -2.20 5.22; Si 5.61 3.27 -2.11; W -1.14 1.97 -6.61; W 1.15 -1.97 -6.61; C -3.78 -0.46 5.87; C -2.27 -3.07 5.87; C 3.74 2.17 5.85; Si -3.39 0.65 -6.63; Si -1.11 -3.28 -6.63; Si 1.12 3.28 -6.63; Si 3.40 -0.65 -6.63; W -3.37 -1.96 -6.58; W 3.38 1.96 -6.61; Si -0.78 -0.46 7.71; W -6.72 -3.91 0.00; Si 5.21 3.03 5.11; Si 0.71 2.16 7.72; Si 2.24 -0.45 7.72; Si -6.76 -3.94 2.52; Si -2.30 2.17 7.68; Si 0.76 -3.08 7.68; C -0.80 1.29 8.30; C -5.27 -3.07 5.84; C 0.73 -1.34 8.30; Si -3.78 -0.47 7.76; Si -2.27 -3.06 7.76; C 2.24 1.30 8.34; C -2.26 -1.32 8.42; W 0.00 0.00 -8.84; Si 3.74 2.17 7.72; W 6.75 3.93 -4.34; Si -2.25 -1.31 -8.85; C -3.79 1.28 8.35; C -0.75 -3.93 8.35; Si -0.03 2.59 -8.91; Si 2.24 -1.31 -8.91; Si 5.63 3.27 -6.63; Si -5.63 -3.28 -6.63; Si -2.27 1.32 -8.93; Si 0.03 -2.63 -8.93; Si 2.26 1.31 -8.96; Si -5.26 -3.07 7.75; W 2.23 3.92 -8.85; W 4.51 -0.01 -8.85; C -5.30 -1.32 8.42; C -3.76 -3.96 8.42; Si -4.50 -2.62 -8.84; Si -0.78 1.29 10.17; Si 0.74 -1.33 10.17; Si 4.48 2.61 -8.96; Si 2.26 1.31 10.23; Si -2.26 -1.32 10.34; C 0.74 0.43 10.72; Si -3.76 1.30 10.22; Si -0.73 -3.92 10.22; Si -1.10 -0.65 -11.06; C -2.25 0.47 10.92; C -0.70 -2.19 10.92; C -0.84 2.98 10.92; C 2.18 -2.21 10.92; W -1.14 1.94 -11.17; W 1.13 -1.96 -11.17; C -6.77 -3.94 8.34; C 2.26 3.03 10.97; C 3.76 0.46 10.97; Si 1.07 3.26 -11.11; Si 3.36 -0.69 -11.11; Si 1.14 0.66 -11.55; W -3.37 -1.97 -10.99; Si -5.28 -1.33 10.35; Si -3.76 -3.94 10.35; Si -3.42 0.61 -11.21; Si -1.15 -3.28 -11.21; C -3.77 -2.20 10.93; W 3.37 1.96 -11.13; W 6.74 3.92 -8.86; C 5.22 3.03 10.79; Si -5.62 -3.27 -11.10; Si -6.77 -3.94 10.22; Si 5.63 3.27 -11.48"}, "run_times": ["relaxations with the learned potential PET-MAD, which propose the guest's sites, 3 runs (81 to 144 atoms): 54 to 166 s each on 16 vCPUs (AMD EPYC, Intel Xeon).", "r²SCAN relaxation, 14 runs (81 to 144 atoms): 51 to 1,824 s each on 8 vCPUs (AMD EPYC, Intel Xeon).", "r²SCAN single point, with a search for lower electronic states, in the DFT code, 4 runs (81 atoms): 228 to 267 s each on 8 vCPUs (AMD EPYC).", "PBEsol stresses of the perfect crystal, for its lattice, in the DFT code (3 atoms): 22 s on 16 vCPUs (AMD EPYC).", "PBEsol single point, with a search for lower electronic states, in the DFT code, 4 runs (81 atoms): 102 to 158 s each on 8 vCPUs (AMD EPYC, Intel Xeon).", "RPBE stresses of the perfect crystal, for its lattice, in the DFT code (3 atoms): 25 s on 16 vCPUs (AMD EPYC).", "RPBE single point, with a search for lower electronic states, in the DFT code, 4 runs (81 atoms): 125 to 335 s each on 8 vCPUs (AMD EPYC, Intel Xeon Platinum 8259CL).", "r²SCAN single point, with a search for lower electronic states, in the DFT code, 7 runs (144 atoms): 298 to 863 s each on 16 vCPUs (AMD EPYC, Intel Xeon).", "PBEsol single point, with a search for lower electronic states, in the DFT code, 4 runs (144 atoms): 149 to 587 s each on 16 vCPUs (AMD EPYC, Intel Xeon).", "RPBE single point, with a search for lower electronic states, in the DFT code, 4 runs (144 atoms): 203 to 920 s each on 16 vCPUs (AMD EPYC, AMD EPYC 9755, Intel Xeon).", "r²SCAN single point, with a search for lower electronic states, in the DFT code, in which at least one calculation stopped for want of memory, 2 runs: 177 to 202 s each on 16 vCPUs (AMD EPYC, Intel Xeon).", "r²SCAN single point, with a search for lower electronic states, in the DFT code (144 atoms): 2,082 s on 32 vCPUs (Intel Xeon).", "r²SCAN single point, with a search for lower electronic states, in the DFT code, 3 runs (144 to 432 atoms): 64 to 80 s each on one H100.", "r²SCAN relaxation (432 atoms): 24 s on one H100.", "PBEsol single point, with a search for lower electronic states, in the DFT code, 2 runs (432 atoms): 32 to 33 s each on one H100.", "RPBE single point, with a search for lower electronic states, in the DFT code, 2 runs (432 atoms): 37 s each on one H100."]}